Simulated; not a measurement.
{"series": "on α-cristobalite SiO₂(101) with 4.9 single silanols per nm²: first GaL₃ binds at O–H and loses L as HL; and in this step the radical H takes a hydrogen from the grafted group's L", "what_changes": "the ligand L", "about": "These values are gathered from the members' own records, and the series may have further members that aren't given here. A pair of members is compared in the methods that have both. The methods disagree on it if two put it in opposite orders, each by more than any stated margin, and it's otherwise too close to tell if one is within that margin. Signs are counted likewise. A percentage is null where the mean size is within the margin. Agreement between methods doesn't show that they're right.", "quantities": [{"quantity": "the barrier from the lowest earlier minimum on the surface to the saddle, in eV", "methods_and_checks": ["Plane-wave PAW DFT on slabs in VASP 6.6.1, with no zero-point terms. A learned potential proposed the structures, r²SCAN+rVV10 converged them, and any other method is a single point on those. This sort of step hasn't been checked against measurements. Where 17 of our saddles' energies from the gas were set against experiments, mostly for small molecules on silicon and metals, r²SCAN+rVV10 was off by 0.38 eV on average (70% of their mean size), and too low in 16. On the same structures the error was 0.30 eV (55%) in rev-vdW-DF2, 0.28 eV (51%) in RPBE. These checks, and any counts of repeated searches, are from calculations in our DFT code, another code. On our DFT code's structures for 81 cases, VASP's barriers and energies differed from that code's by a mean 0.016 eV in r²SCAN+rVV10 (1.4% of their mean size), by 0.009 eV or less in HSE06-D3(BJ) and RPBE (under 1%), and by 0.031 eV in rev-vdW-DF2 (3%). In the 38 quickest of 64 cases that were repeated whole, r²SCAN+rVV10's values differed by a median 0.013 eV (1%). But three of those searches ended with another path or site, and had values up to fourfold, or 1.5 eV, apart. RPBE has no dispersion term, so can put a state that dispersion binds, as it does a large adsorbed molecule, far too high. The methods' agreement is therefore also counted without it."], "members": [{"member": "Et", "note": "Its radical was aimed by rule, with no wider search.", "r²SCAN+rVV10": 0.1, "HSE06-D3(BJ)": 0.19, "rev-vdW-DF2": 0.03, "RPBE": 0.07}, {"member": "Me", "note": "Its radical was aimed by rule, with no wider search.", "r²SCAN+rVV10": 0.22, "HSE06-D3(BJ)": 0.35, "rev-vdW-DF2": 0.16, "RPBE": 0.24}], "agreement": {"margin": 0.03, "all methods but RPBE": {"on_each_member's_sign": {"agree": 1, "disagree": 0, "too_close_to_tell": 1}, "on_each_pair's_order": {"agree": 1, "disagree": 0}}, "all methods": {"on_each_member's_sign": {"agree": 1, "disagree": 0, "too_close_to_tell": 1}, "on_each_pair's_order": {"agree": 1, "disagree": 0}}, "HSE06-D3(BJ) against r²SCAN+rVV10": {"on_each_member's_sign": {"agree": 2, "disagree": 0}, "on_each_pair's_order": {"agree": 1, "disagree": 0}, "mean_difference": 0.11, "mean_absolute_difference_as_percent_of_the_mean_size": 68.7, "mean_absolute_difference_in_changes_between_members_as_percent_of_their_mean_size": 33.3}, "rev-vdW-DF2 against r²SCAN+rVV10": {"on_each_member's_sign": {"agree": 1, "disagree": 0, "too_close_to_tell": 1}, "on_each_pair's_order": {"agree": 1, "disagree": 0}, "mean_difference": -0.065, "mean_absolute_difference_as_percent_of_the_mean_size": 40.6, "mean_absolute_difference_in_changes_between_members_as_percent_of_their_mean_size": 8.3}, "RPBE against r²SCAN+rVV10": {"on_each_member's_sign": {"agree": 2, "disagree": 0}, "on_each_pair's_order": {"agree": 1, "disagree": 0}, "mean_difference": -0.005, "mean_absolute_difference_as_percent_of_the_mean_size": 15.6, "mean_absolute_difference_in_changes_between_members_as_percent_of_their_mean_size": 41.7}}}, {"quantity": "the largest rise on the whole way from the reactants to the products, any desorption included, in eV", "methods_and_checks": ["Plane-wave PAW DFT on slabs in VASP 6.6.1, with no zero-point terms. A learned potential proposed the structures, r²SCAN+rVV10 converged them, and any other method is a single point on those. This sort of step hasn't been checked against measurements. Where 17 of our saddles' energies from the gas were set against experiments, mostly for small molecules on silicon and metals, r²SCAN+rVV10 was off by 0.38 eV on average (70% of their mean size), and too low in 16. On the same structures the error was 0.30 eV (55%) in rev-vdW-DF2, 0.28 eV (51%) in RPBE. These checks, and any counts of repeated searches, are from calculations in our DFT code, another code. On our DFT code's structures for 81 cases, VASP's barriers and energies differed from that code's by a mean 0.016 eV in r²SCAN+rVV10 (1.4% of their mean size), by 0.009 eV or less in HSE06-D3(BJ) and RPBE (under 1%), and by 0.031 eV in rev-vdW-DF2 (3%). In the 38 quickest of 64 cases that were repeated whole, r²SCAN+rVV10's values differed by a median 0.013 eV (1%). But three of those searches ended with another path or site, and had values up to fourfold, or 1.5 eV, apart. RPBE has no dispersion term, so can put a state that dispersion binds, as it does a large adsorbed molecule, far too high. The methods' agreement is therefore also counted without it."], "members": [{"member": "Et", "note": "Its radical was aimed by rule, with no wider search.", "r²SCAN+rVV10": 0.1, "HSE06-D3(BJ)": 0.22, "rev-vdW-DF2": 0.03, "RPBE": 0.16}, {"member": "Me", "note": "Its radical was aimed by rule, with no wider search.", "r²SCAN+rVV10": 0.22, "HSE06-D3(BJ)": 0.35, "rev-vdW-DF2": 0.16, "RPBE": 0.28}], "agreement": {"margin": 0.03, "all methods but RPBE": {"on_each_member's_sign": {"agree": 1, "disagree": 0, "too_close_to_tell": 1}, "on_each_pair's_order": {"agree": 1, "disagree": 0}}, "all methods": {"on_each_member's_sign": {"agree": 1, "disagree": 0, "too_close_to_tell": 1}, "on_each_pair's_order": {"agree": 1, "disagree": 0}}, "HSE06-D3(BJ) against r²SCAN+rVV10": {"on_each_member's_sign": {"agree": 2, "disagree": 0}, "on_each_pair's_order": {"agree": 1, "disagree": 0}, "mean_difference": 0.125, "mean_absolute_difference_as_percent_of_the_mean_size": 78.1, "mean_absolute_difference_in_changes_between_members_as_percent_of_their_mean_size": 8.3}, "rev-vdW-DF2 against r²SCAN+rVV10": {"on_each_member's_sign": {"agree": 1, "disagree": 0, "too_close_to_tell": 1}, "on_each_pair's_order": {"agree": 1, "disagree": 0}, "mean_difference": -0.065, "mean_absolute_difference_as_percent_of_the_mean_size": 40.6, "mean_absolute_difference_in_changes_between_members_as_percent_of_their_mean_size": 8.3}, "RPBE against r²SCAN+rVV10": {"on_each_member's_sign": {"agree": 2, "disagree": 0}, "on_each_pair's_order": {"agree": 1, "disagree": 0}, "mean_difference": 0.06, "mean_absolute_difference_as_percent_of_the_mean_size": 37.5, "mean_absolute_difference_in_changes_between_members_as_percent_of_their_mean_size": 0.0}}}, {"quantity": "the saddle's energy from the gas, in eV", "methods_and_checks": ["Plane-wave PAW DFT on slabs in VASP 6.6.1, with no zero-point terms. A learned potential proposed the structures, r²SCAN+rVV10 converged them, and any other method is a single point on those. This sort of step hasn't been checked against measurements. Where 17 of our saddles' energies from the gas were set against experiments, mostly for small molecules on silicon and metals, r²SCAN+rVV10 was off by 0.38 eV on average (70% of their mean size), and too low in 16. On the same structures the error was 0.30 eV (55%) in rev-vdW-DF2, 0.28 eV (51%) in RPBE. These checks, and any counts of repeated searches, are from calculations in our DFT code, another code. On our DFT code's structures for 81 cases, VASP's barriers and energies differed from that code's by a mean 0.016 eV in r²SCAN+rVV10 (1.4% of their mean size), by 0.009 eV or less in HSE06-D3(BJ) and RPBE (under 1%), and by 0.031 eV in rev-vdW-DF2 (3%). In the 38 quickest of 64 cases that were repeated whole, r²SCAN+rVV10's values differed by a median 0.013 eV (1%). But three of those searches ended with another path or site, and had values up to fourfold, or 1.5 eV, apart. RPBE has no dispersion term, so can put a state that dispersion binds, as it does a large adsorbed molecule, far too high. The methods' agreement is therefore also counted without it."], "members": [{"member": "Et", "note": "Its radical was aimed by rule, with no wider search.", "r²SCAN+rVV10": 0.07, "HSE06-D3(BJ)": 0.22, "rev-vdW-DF2": 0.01, "RPBE": 0.16}, {"member": "Me", "note": "Its radical was aimed by rule, with no wider search.", "r²SCAN+rVV10": 0.2, "HSE06-D3(BJ)": 0.35, "rev-vdW-DF2": 0.14, "RPBE": 0.28}], "agreement": {"margin": 0.03, "all methods but RPBE": {"on_each_member's_sign": {"agree": 1, "disagree": 0, "too_close_to_tell": 1}, "on_each_pair's_order": {"agree": 1, "disagree": 0}}, "all methods": {"on_each_member's_sign": {"agree": 1, "disagree": 0, "too_close_to_tell": 1}, "on_each_pair's_order": {"agree": 1, "disagree": 0}}, "HSE06-D3(BJ) against r²SCAN+rVV10": {"on_each_member's_sign": {"agree": 2, "disagree": 0}, "on_each_pair's_order": {"agree": 1, "disagree": 0}, "mean_difference": 0.15, "mean_absolute_difference_as_percent_of_the_mean_size": 111.1, "mean_absolute_difference_in_changes_between_members_as_percent_of_their_mean_size": 0.0}, "rev-vdW-DF2 against r²SCAN+rVV10": {"on_each_member's_sign": {"agree": 1, "disagree": 0, "too_close_to_tell": 1}, "on_each_pair's_order": {"agree": 1, "disagree": 0}, "mean_difference": -0.06, "mean_absolute_difference_as_percent_of_the_mean_size": 44.4, "mean_absolute_difference_in_changes_between_members_as_percent_of_their_mean_size": 0.0}, "RPBE against r²SCAN+rVV10": {"on_each_member's_sign": {"agree": 2, "disagree": 0}, "on_each_pair's_order": {"agree": 1, "disagree": 0}, "mean_difference": 0.085, "mean_absolute_difference_as_percent_of_the_mean_size": 63.0, "mean_absolute_difference_in_changes_between_members_as_percent_of_their_mean_size": 7.7}}}, {"quantity": "the adsorption energy, in eV", "methods_and_checks": ["Plane-wave PAW DFT on slabs in VASP 6.6.1, with no zero-point terms. A learned potential proposed the structures, r²SCAN+rVV10 converged them, and any other method is a single point on those. This sort of step hasn't been checked against measurements. Where 17 of our saddles' energies from the gas were set against experiments, mostly for small molecules on silicon and metals, r²SCAN+rVV10 was off by 0.38 eV on average (70% of their mean size), and too low in 16. On the same structures the error was 0.30 eV (55%) in rev-vdW-DF2, 0.28 eV (51%) in RPBE. These checks, and any counts of repeated searches, are from calculations in our DFT code, another code. On our DFT code's structures for 81 cases, VASP's barriers and energies differed from that code's by a mean 0.016 eV in r²SCAN+rVV10 (1.4% of their mean size), by 0.009 eV or less in HSE06-D3(BJ) and RPBE (under 1%), and by 0.031 eV in rev-vdW-DF2 (3%). In the 38 quickest of 64 cases that were repeated whole, r²SCAN+rVV10's values differed by a median 0.013 eV (1%). But three of those searches ended with another path or site, and had values up to fourfold, or 1.5 eV, apart. RPBE has no dispersion term, so can put a state that dispersion binds, as it does a large adsorbed molecule, far too high. The methods' agreement is therefore also counted without it."], "members": [{"member": "Et", "note": "Its radical was aimed by rule, with no wider search.", "r²SCAN+rVV10": -0.03, "HSE06-D3(BJ)": 0.03, "rev-vdW-DF2": -0.02, "RPBE": 0.09}, {"member": "Me", "note": "Its radical was aimed by rule, with no wider search.", "r²SCAN+rVV10": -0.02, "HSE06-D3(BJ)": 0.0, "rev-vdW-DF2": -0.02, "RPBE": 0.04}], "agreement": {"margin": 0.03, "all methods but RPBE": {"on_each_member's_sign": {"agree": 0, "disagree": 0, "too_close_to_tell": 2}, "on_each_pair's_order": {"agree": 0, "disagree": 0, "too_close_to_tell": 1}}, "all methods": {"on_each_member's_sign": {"agree": 0, "disagree": 0, "too_close_to_tell": 2}, "on_each_pair's_order": {"agree": 0, "disagree": 0, "too_close_to_tell": 1}}, "HSE06-D3(BJ) against r²SCAN+rVV10": {"on_each_member's_sign": {"agree": 0, "disagree": 0, "too_close_to_tell": 2}, "on_each_pair's_order": {"agree": 0, "disagree": 0, "too_close_to_tell": 1}, "mean_difference": 0.04, "mean_absolute_difference_as_percent_of_the_mean_size": null, "mean_absolute_difference_in_changes_between_members_as_percent_of_their_mean_size": null}, "rev-vdW-DF2 against r²SCAN+rVV10": {"on_each_member's_sign": {"agree": 0, "disagree": 0, "too_close_to_tell": 2}, "on_each_pair's_order": {"agree": 0, "disagree": 0, "too_close_to_tell": 1}, "mean_difference": 0.005, "mean_absolute_difference_as_percent_of_the_mean_size": null, "mean_absolute_difference_in_changes_between_members_as_percent_of_their_mean_size": null}, "RPBE against r²SCAN+rVV10": {"on_each_member's_sign": {"agree": 0, "disagree": 0, "too_close_to_tell": 2}, "on_each_pair's_order": {"agree": 0, "disagree": 0, "too_close_to_tell": 1}, "mean_difference": 0.09, "mean_absolute_difference_as_percent_of_the_mean_size": null, "mean_absolute_difference_in_changes_between_members_as_percent_of_their_mean_size": null}}}, {"quantity": "the reaction energy, in eV", "methods_and_checks": ["Plane-wave PAW DFT on slabs in VASP 6.6.1, with no zero-point terms. A learned potential proposed the structures, r²SCAN+rVV10 converged them, and any other method is a single point on those. This sort of step hasn't been checked against measurements. Where 17 of our saddles' energies from the gas were set against experiments, mostly for small molecules on silicon and metals, r²SCAN+rVV10 was off by 0.38 eV on average (70% of their mean size), and too low in 16. On the same structures the error was 0.30 eV (55%) in rev-vdW-DF2, 0.28 eV (51%) in RPBE. These checks, and any counts of repeated searches, are from calculations in our DFT code, another code. On our DFT code's structures for 81 cases, VASP's barriers and energies differed from that code's by a mean 0.016 eV in r²SCAN+rVV10 (1.4% of their mean size), by 0.009 eV or less in HSE06-D3(BJ) and RPBE (under 1%), and by 0.031 eV in rev-vdW-DF2 (3%). In the 38 quickest of 64 cases that were repeated whole, r²SCAN+rVV10's values differed by a median 0.013 eV (1%). But three of those searches ended with another path or site, and had values up to fourfold, or 1.5 eV, apart. RPBE has no dispersion term, so can put a state that dispersion binds, as it does a large adsorbed molecule, far too high. The methods' agreement is therefore also counted without it."], "members": [{"member": "Et", "note": "Its radical was aimed by rule, with no wider search.", "r²SCAN+rVV10": -0.4, "HSE06-D3(BJ)": -0.19, "rev-vdW-DF2": -0.43, "RPBE": -0.36}, {"member": "Me", "note": "Its radical was aimed by rule, with no wider search.", "r²SCAN+rVV10": -0.15, "HSE06-D3(BJ)": 0.03, "rev-vdW-DF2": -0.16, "RPBE": -0.14}], "agreement": {"margin": 0.03, "all methods but RPBE": {"on_each_member's_sign": {"agree": 1, "disagree": 0, "too_close_to_tell": 1}, "on_each_pair's_order": {"agree": 1, "disagree": 0}}, "all methods": {"on_each_member's_sign": {"agree": 1, "disagree": 0, "too_close_to_tell": 1}, "on_each_pair's_order": {"agree": 1, "disagree": 0}}, "HSE06-D3(BJ) against r²SCAN+rVV10": {"on_each_member's_sign": {"agree": 1, "disagree": 0, "too_close_to_tell": 1}, "on_each_pair's_order": {"agree": 1, "disagree": 0}, "mean_difference": 0.195, "mean_absolute_difference_as_percent_of_the_mean_size": 70.9, "mean_absolute_difference_in_changes_between_members_as_percent_of_their_mean_size": 12.0}, "rev-vdW-DF2 against r²SCAN+rVV10": {"on_each_member's_sign": {"agree": 2, "disagree": 0}, "on_each_pair's_order": {"agree": 1, "disagree": 0}, "mean_difference": -0.02, "mean_absolute_difference_as_percent_of_the_mean_size": 7.3, "mean_absolute_difference_in_changes_between_members_as_percent_of_their_mean_size": 8.0}, "RPBE against r²SCAN+rVV10": {"on_each_member's_sign": {"agree": 2, "disagree": 0}, "on_each_pair's_order": {"agree": 1, "disagree": 0}, "mean_difference": 0.025, "mean_absolute_difference_as_percent_of_the_mean_size": 9.1, "mean_absolute_difference_in_changes_between_members_as_percent_of_their_mean_size": 12.0}}}]}